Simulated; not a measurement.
{"formula": "Mg4B2S6O25", "space_group": "P-3", "property": "phonon spectrum", "method": {"name": "harmonic phonons by finite displacements in r²SCAN", "program": "The DFT code for the forces and phonopy 4.13 for the interpolation, with our own scripts for the force constants and sums", "known_error": "In our tests of r²SCAN on insulators without moments, the highest optical frequency at Γ, without any longitudinal shift, was typically 1.3% from the measured one (91 crystals) and the entropy at 298 K 1.2% (62), with nine in ten within about 6 and 4%, but one soft polar mode was 30% too low."}, "notes": ["The force constants are from frozen waves at 4 distinct wavevectors, on a superlattice that is at least 15 Å across.", "The LO–TO splitting is from Born charges and ε∞ found by perturbation theory with r²SCAN.", "The optical frequencies at Γ are without the shift of the longitudinal modes.", "The sums over the modes are given whether or not the crystal survives to each temperature, and leave out anharmonicity and thermal expansion.", "An instability between the calculated wavevectors could be missed, as could a weak one to a uniform strain.", "The Debye temperature is that of a Debye spectrum with the same mean frequency, and can lie far from the usual one, which rests on the sound waves.", "The dispersion's lines are in the reciprocal axes of the conventional cell, and run from Γ up to the wave that doubles the primitive cell. A point with * is interpolated, which is least sure for the lowest branches, and can make a real mode imaginary. At ζ = 0 the longitudinal modes have their shift for that direction. Only the lowest and the highest modes are listed, and … stands for the rest.", "The remaining notes are on the crystal's structure and ground state.", "The gap in r²SCAN is typically 20 to 30% too narrow, by our tests."], "values": {"has_imaginary_modes": false, "highest_frequency_cm-1": 1478, "optical_frequencies_at_gamma_cm-1": [89, 89, 97, 106, 106, 117, 117, 128, 128, 166, 166, 172, 177, 178, 178, 181, 188, 190, 190, 203, 211, 211, 213, 216, 216, 219, 255, 255, 261, 262, 262, 276, 276, 290, 291, 298, 341, 341, 342, 346, 346, 361, 366, 366, 378, 378, 399, 445, 449, 449, 461, 461, 468, 471, 496, 496, 501, 501, 506, 553, 553, 576, 576, 576, 608, 619, 619, 624, 624, 624, 631, 647, 656, 656, 661, 661, 680, 756, 824, 824, 825, 825, 993, 993, 1003, 1003, 1045, 1060, 1070, 1070, 1079, 1079, 1085, 1147, 1173, 1173, 1183, 1183, 1201, 1212, 1233, 1233, 1238, 1238, 1249, 1268, 1319, 1437], "highest_longitudinal_frequency_at_gamma_cm-1": 1476, "frequencies_at_zone_boundary_cm-1": {"M": [65, 85, 88, 91, 92, 95, 105, 106, 112, 115, 126, 128, 140, 148, 156, 158, 167, 170, 170, 172, 180, 184, 187, 200, 204, 212, 213, 216, 225, 246, 264, 272, 274, 280, 285, 287, 291, 306, 317, 330, 336, 342, 351, 358, 360, 378, 381, 383, 386, 392, 437, 451, 455, 458, 462, 467, 469, 493, 494, 505, 511, 512, 556, 560, 565, 579, 586, 613, 614, 619, 625, 627, 631, 636, 641, 656, 663, 665, 667, 675, 754, 826, 832, 832, 859, 999, 999, 1006, 1026, 1038, 1055, 1063, 1071, 1074, 1097, 1103, 1137, 1165, 1185, 1189, 1189, 1210, 1223, 1226, 1242, 1246, 1261, 1267, 1284, 1295, 1435], "A": [71, 71, 89, 89, 98, 98, 106, 106, 112, 115, 115, 137, 137, 151, 174, 174, 176, 179, 179, 186, 186, 188, 190, 202, 202, 206, 215, 215, 230, 254, 254, 266, 274, 274, 278, 278, 298, 312, 324, 332, 332, 335, 349, 349, 355, 363, 363, 384, 384, 403, 454, 454, 457, 457, 468, 469, 478, 491, 491, 506, 506, 507, 562, 562, 565, 565, 573, 613, 615, 615, 618, 626, 626, 645, 649, 654, 654, 663, 663, 682, 770, 819, 819, 830, 830, 997, 997, 998, 998, 1044, 1067, 1071, 1071, 1076, 1076, 1096, 1136, 1171, 1171, 1173, 1173, 1210, 1221, 1225, 1241, 1241, 1242, 1242, 1322, 1346, 1478], "L": [88, 91, 94, 98, 104, 104, 111, 116, 117, 119, 122, 127, 138, 140, 140, 146, 146, 159, 169, 176, 180, 182, 191, 196, 198, 213, 219, 227, 244, 247, 258, 270, 274, 286, 293, 294, 321, 324, 327, 328, 331, 338, 342, 344, 345, 355, 364, 376, 385, 395, 438, 454, 454, 456, 463, 464, 467, 495, 501, 504, 504, 512, 555, 560, 564, 577, 577, 609, 614, 620, 623, 627, 633, 641, 643, 658, 665, 666, 667, 672, 766, 822, 833, 834, 847, 998, 1000, 1008, 1012, 1036, 1057, 1068, 1071, 1074, 1095, 1099, 1118, 1165, 1180, 1192, 1192, 1203, 1204, 1211, 1242, 1244, 1245, 1260, 1320, 1320, 1456]}, "dispersion_cm-1": {"(ζ, 0, 0)": {"ζ = 0": [0, 0, 0, 89, 89, 97, 106, 106, 117, 117, 128, 128, 166, 166, 172, 177, 178, 178, 181, 188, 189, "…", 1249, 1261, 1268, 1319, 1437], "ζ = 1/4*": [47, 56, 77, 78, 90, 95, 103, 107, 113, 124, 131, 135, 147, 155, 157, "…", 1257, 1262, 1273, 1310, 1436], "ζ = 1/2": [65, 85, 88, 91, 92, 95, 105, 106, 112, 115, 126, 128, 140, 148, 156, "…", 1261, 1267, 1284, 1295, 1435]}, "(ζ, ζ, 0)": {"ζ = 0": [0, 0, 0, 89, 89, 97, 106, 106, 117, 117, 128, 128, 166, 166, 172, 177, 178, 178, 181, 188, 189, "…", 1249, 1261, 1268, 1319, 1437], "ζ = 1/3*": [73, 73, 83, 91, 91, 93, 101, 101, 103, 123, 123, 127, 145, 145, 155, 162, 166, 176, 176, 180, 180, 189, 189, "…", 1230, 1230, 1261, 1264, 1264, 1288, 1288, 1435], "ζ = 1/2": [65, 85, 88, 91, 92, 95, 105, 106, 112, 115, 126, 128, 140, 148, 156, "…", 1261, 1267, 1284, 1295, 1435]}, "(0, 0, ζ)": {"ζ = 0": [0, 0, 0, 89, 89, 97, 106, 106, 117, 117, 128, 128, 166, 166, 172, 177, 178, 178, 186, 188, 189, 189, 203, 211, 211, "…", 1238, 1238, 1258, 1319, 1338, 1476], "ζ = 1/4*": [43, 43, 71, 88, 88, 105, 105, 108, 113, 113, 122, 122, 158, 171, 171, 175, 179, 179, 180, 183, 183, 190, 193, "…", 1240, 1240, 1246, 1320, 1342, 1477], "ζ = 1/2": [71, 71, 89, 89, 98, 98, 106, 106, 112, 115, 115, 137, 137, 151, 174, 174, 176, 179, 179, 186, 186, 188, 190, "…", 1241, 1241, 1242, 1242, 1322, 1346, 1478]}}, "density_of_states": {"bin_width_cm-1": 100, "percent_of_modes": [5, 17, 11, 12, 8, 7, 12, 1, 4, 1, 8, 5, 7, 1, 1]}, "mean_frequency_cm-1": 560, "mean_frequency_by_element_cm-1": {"Mg": 312, "B": 820, "S": 708, "O": 544}, "debye_temperature_of_the_mean_frequency_K": 1075, "widest_gap_cm-1": 134, "branch_groups": [{"branches": 50, "range_cm-1": [0, 403], "kinetic_energy_percent": {"O": 65, "Mg": 22, "S": 12}}, {"branches": 7, "range_cm-1": [435, 478], "kinetic_energy_percent": {"O": 92}}, {"branches": 5, "range_cm-1": [491, 515], "kinetic_energy_percent": {"O": 92}}, {"branches": 5, "range_cm-1": [553, 586], "kinetic_energy_percent": {"O": 60, "S": 21, "B": 17}}, {"branches": 13, "range_cm-1": [606, 682], "kinetic_energy_percent": {"O": 73, "S": 23}}, {"branches": 1, "range_cm-1": [754, 770], "kinetic_energy_percent": {"O": 66, "B": 17, "S": 16}}, {"branches": 4, "range_cm-1": [819, 859], "kinetic_energy_percent": {"B": 57, "O": 39}}, {"branches": 4, "range_cm-1": [993, 1027], "kinetic_energy_percent": {"O": 77, "S": 22}}, {"branches": 1, "range_cm-1": [1034, 1045], "kinetic_energy_percent": {"O": 85, "B": 11}}, {"branches": 6, "range_cm-1": [1053, 1103], "kinetic_energy_percent": {"O": 72, "S": 22}}, {"branches": 1, "range_cm-1": [1112, 1147], "kinetic_energy_percent": {"O": 51, "S": 33, "B": 16}}, {"branches": 13, "range_cm-1": [1163, 1346], "kinetic_energy_percent": {"O": 57, "S": 37}}, {"branches": 1, "range_cm-1": [1435, 1478], "kinetic_energy_percent": {"O": 65, "B": 30}}], "zero_point_energy_meV_per_atom": 104.2, "vibrational_free_energy_meV_per_atom": {"50 K": 104, "100 K": 103, "200 K": 97, "298 K": 85, "600 K": 19, "1000 K": -118}, "vibrational_entropy_J_per_K_mol_atoms": {"50 K": 0.8, "100 K": 3.4, "200 K": 9.2, "298 K": 14.4, "600 K": 27.0, "1000 K": 38.3}, "isochoric_heat_capacity_J_per_K_mol_atoms": {"50 K": 2.1, "100 K": 5.7, "200 K": 11.2, "298 K": 14.9, "600 K": 20.7, "1000 K": 23.2}, "isochoric_specific_heat_at_298_K_J_per_g_K": 0.777, "mean_on_site_force_constant_N_per_m": {"Mg": 158, "B": 490, "S": 1305, "O": 412}, "rms_displacement_along_one_axis_at_298_K_Å": {"Mg": 0.082, "B": 0.075, "S": 0.072, "O": 0.101}, "rms_displacement_along_one_axis_at_0_K_Å": {"Mg": 0.052, "B": 0.052, "S": 0.04, "O": 0.06}, "rms_displacement_by_axis_at_298_K_Å": {"Mg": {"c": 0.077, "perpendicular to c": 0.084}, "B": {"c": 0.074, "perpendicular to c": 0.075}, "S": {"c": 0.081, "perpendicular to c": 0.067}, "O": {"c": 0.107, "perpendicular to c": 0.098}}}, "structure": {"cell": {"a": 8.022, "c": 7.511}, "sites": [["Mg", "2d", "1/3", "2/3", 0.0464], ["Mg", "2d", "1/3", "2/3", 0.4469], ["B", "2c", 0, 0, 0.1798], ["S", "6g", 0.0405, 0.3529, 0.7481], ["O", "1a", 0, 0, 0], ["O", "6g", 0.0553, 0.864, 0.2622], ["O", "6g", 0.1224, 0.6089, 0.2468], ["O", "6g", 0.1561, 0.4235, 0.9092], ["O", "6g", 0.1523, 0.4325, 0.5869]], "relaxed_in": "r²SCAN", "starting_structure": "a calculated one from the Open Quantum Materials Database"}, "ground_state": {"method": "r²SCAN", "program": "dft", "energy_above_hull_meV_per_atom": 0, "magnetic_order": "none"}, "notes_on_the_results": {"notes": ["The zone's boundary is listed only where a wave doubles the cell. The softest mode there has 73% of its kinetic energy on O and 17% on S. O moves furthest."]}, "run_times": {"this_property": ["r²SCAN single point, 172 runs: from 11 s (37 atoms, 48 k-points) to 45 s (74 atoms, 24 k-points) on 16 vCPUs, summing to 76 min.", "r²SCAN DFPT permittivity and Born charges with their ground state (37 atoms, 3×3×3 k-mesh, further k-points of its own for the field's response): 21 s on 16 vCPUs (AMD EPYC).", "phonopy, phonon spectrum and thermal properties from given force constants (37 atoms): 13 s on 4 vCPUs (AMD EPYC).", "phonopy, phonon density of states from given force constants (37 atoms): 6 s on 4 vCPUs (AMD EPYC).", "phonopy, phonon dispersion from given force constants (37 atoms): 1 s on 4 vCPUs (AMD EPYC).", "Together these used 20 vCPU-hours."]}}